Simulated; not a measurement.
{"series": "Capture at the levels of C_Si–P_Si in β-Si₃N₄", "what_changes": "the charge", "about": "These values are gathered from the members' own records, and the series may have further members that aren't given here. A pair of members is compared in the methods that have both. The methods disagree on it if two put it in opposite orders, each by more than any stated margin, and it's otherwise too close to tell if one is within that margin. Signs are counted likewise. A percentage is null where the mean size is within the margin. Agreement between methods doesn't show that they're right.", "quantities": [{"quantity": "the level above the valence band, in eV", "methods_and_checks": ["DFT, in supercells of 120 to 224 sites, with the screened hybrid HSE06, r²SCAN with 1/ε∞ of exact exchange (DD-r²SCAN), the middle-range hybrid HISS and plain r²SCAN. Each has its own band edges and its own curves, along the line between the two charges' minima. A small v is a vacancy. HSE06's levels passed their lab check, missing 55 measured ones, mostly in Si, Ge and GaN, by 0.13 eV on average (10% of the gap), while HISS's and r²SCAN's failed it. HSE06's differences within a host missed by 0.14 eV, nearly their own mean size, its only three in oxides were about 0.4 eV too shallow, and no gate oxide or silicon nitride was checked."], "members": [{"member": "(0/-1)", "HSE06": 3.81, "DD-r²SCAN": 4.5, "HISS": 4.44, "r²SCAN": 3.25}, {"member": "(-2/-3)", "note": "-2 is never the stable charge. Its own record has further notes. In C_Si–P_Si(-3), C has left its site.", "HSE06": 4.49, "DD-r²SCAN": 5.19, "HISS": 5.16, "r²SCAN": 3.91}], "agreement": {"margin": 0.03, "all methods": {"on_each_member's_sign": {"disagree": 0}, "on_each_pair's_order": {"disagree": 0}}, "DD-r²SCAN against HSE06": {"on_each_member's_sign": {"disagree": 0}, "on_each_pair's_order": {"disagree": 0}, "mean_difference": 0.695, "mean_absolute_difference_as_percent_of_the_mean_size": 16.7, "mean_absolute_difference_in_changes_between_members_as_percent_of_their_mean_size": 1.5}, "HISS against HSE06": {"on_each_member's_sign": {"disagree": 0}, "on_each_pair's_order": {"disagree": 0}, "mean_difference": 0.65, "mean_absolute_difference_as_percent_of_the_mean_size": 15.7, "mean_absolute_difference_in_changes_between_members_as_percent_of_their_mean_size": 5.9}, "r²SCAN against HSE06": {"on_each_member's_sign": {"disagree": 0}, "on_each_pair's_order": {"disagree": 0}, "mean_difference": -0.57, "mean_absolute_difference_as_percent_of_the_mean_size": 13.7, "mean_absolute_difference_in_changes_between_members_as_percent_of_their_mean_size": 2.9}}}, {"quantity": "the mean of the two charges' relaxation energies, in eV", "methods_and_checks": ["DFT, in supercells of 120 to 224 sites, with the screened hybrid HSE06, r²SCAN with 1/ε∞ of exact exchange (DD-r²SCAN), the middle-range hybrid HISS and plain r²SCAN. Each has its own band edges and its own curves, along the line between the two charges' minima. A small v is a vacancy. These missed their lab check: 20 in HSE06, mostly in GaN, were too large by 0.17 eV on average (53% of their mean), as an offset and not a factor, though changes within a host were good to 28%."], "members": [{"member": "(0/-1)", "HSE06": 1.72, "DD-r²SCAN": 1.88, "HISS": 1.9, "r²SCAN": 1.71}, {"member": "(-2/-3)", "note": "-2 is never the stable charge. Its own record has further notes. In C_Si–P_Si(-3), C has left its site.", "HSE06": 1.78, "DD-r²SCAN": 1.9, "HISS": 1.92, "r²SCAN": 1.73}], "agreement": {"margin": 0.03, "all methods": {"on_each_member's_sign": {"disagree": 0}, "on_each_pair's_order": {"agree": 0, "disagree": 0}}, "DD-r²SCAN against HSE06": {"on_each_member's_sign": {"disagree": 0}, "on_each_pair's_order": {"agree": 0, "disagree": 0}, "mean_absolute_difference_as_percent_of_the_mean_size": 8.0, "mean_absolute_difference_in_changes_between_members_as_percent_of_their_mean_size": 66.7}, "HISS against HSE06": {"on_each_member's_sign": {"disagree": 0}, "on_each_pair's_order": {"agree": 0, "disagree": 0}, "mean_difference": 0.16, "mean_absolute_difference_as_percent_of_the_mean_size": 9.1, "mean_absolute_difference_in_changes_between_members_as_percent_of_their_mean_size": 66.7}, "r²SCAN against HSE06": {"on_each_member's_sign": {"disagree": 0}, "on_each_pair's_order": {"agree": 0, "disagree": 0}, "mean_difference": -0.03, "mean_absolute_difference_as_percent_of_the_mean_size": 1.7, "mean_absolute_difference_in_changes_between_members_as_percent_of_their_mean_size": 66.7}}}, {"quantity": "the classical barrier to capturing an electron, in eV, where the level is in the gap and the curves give one under 2.5", "methods_and_checks": ["DFT, in supercells of 120 to 224 sites, with the screened hybrid HSE06, r²SCAN with 1/ε∞ of exact exchange (DD-r²SCAN), the middle-range hybrid HISS and plain r²SCAN. Each has its own band edges and its own curves, along the line between the two charges' minima. A small v is a vacancy. These missed their lab check: half of 16 in HSE06 were 0.12 to 2.3 eV where the measured activation energy is under 0.09, so a high one doesn't show that the real capture is slow."], "members": [{"member": "(0/-1)", "r²SCAN": 0.04}, {"member": "(-2/-3)", "note": "-2 is never the stable charge. Its own record has further notes. In C_Si–P_Si(-3), C has left its site.", "HSE06": 0.08, "DD-r²SCAN": 0.0, "HISS": 0.03}]}, {"quantity": "the classical barrier to capturing a hole, in eV, where the level is in the gap and the curves give one under 2.5", "methods_and_checks": ["DFT, in supercells of 120 to 224 sites, with the screened hybrid HSE06, r²SCAN with 1/ε∞ of exact exchange (DD-r²SCAN), the middle-range hybrid HISS and plain r²SCAN. Each has its own band edges and its own curves, along the line between the two charges' minima. A small v is a vacancy. These missed their lab check: half of 16 in HSE06 were 0.12 to 2.3 eV where the measured activation energy is under 0.09, so a high one doesn't show that the real capture is slow."], "members": [{"member": "(0/-1)", "note": "DD-r²SCAN's, HISS's and r²SCAN's rest on an extended curve."}, {"member": "(-2/-3)", "note": "-2 is never the stable charge. Its own record has further notes. In C_Si–P_Si(-3), C has left its site. HSE06's and DD-r²SCAN's rest on an extended curve."}]}]}